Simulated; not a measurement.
{"formula": "Na2PdTe2", "space_group": "Cmc2_1", "property": "spin–orbit splittings at the band edges", "method": {"name": "r²SCAN with spin–orbit coupling", "program": "our DFT code", "known_error": "In our tests on 11 semiconductors with no atom heavier than tellurium, r²SCAN's split-off energies were typically 5% under the measured ones (in Carrier and Wei, arXiv:cond-mat/0403409), while its gaps are usually too narrow, and its spin splittings have had only one test against measurement (Sakano et al., arXiv:1205.3005)."}, "notes": ["The bands, and so the gap, were made self-consistent with spin–orbit coupling, with no atom moved.", "Coordinates of k are in the reciprocal axes of the conventional cell.", "The remaining notes are on the crystal's structure and ground state.", "Without spin–orbit coupling, a narrow gap in r²SCAN+rVV10 of a compound of Sb, Te, Hg or Tl can be too wide as well as too narrow."], "values": {"r²SCAN_gap_without_the_coupling_eV": 0.68, "r²SCAN_gap_with_the_coupling_eV": 0.61, "valence_top_at": "near k = (0.04, 1, 0)", "conduction_bottom_at": "near k = (0.24, 0.26, 0)", "valence_spin_splitting_meV": 49, "valence_spin_splitting_coefficient_α_eV_Å": 0.51, "conduction_spin_splitting_meV": 8}, "structure": {"cell": {"a": 3.951, "b": 11.342, "c": 11.978}, "sites": [["Na", "4a", 0, 0.0579, 0], ["Na", "4a", 0, 0.3259, 0.234], ["Pd", "4a", 0, 0.3617, 0.8844], ["Te", "4a", 0, 0.0513, 0.2619], ["Te", "4a", 0, 0.225, 0.5071]], "relaxed_in": "r²SCAN+rVV10", "starting_structure": "a guess, made by putting other elements into another crystal's structure, and relaxing or resizing it with learned potentials"}, "ground_state": {"method": "r²SCAN+rVV10", "program": "our DFT code", "energy_above_hull_meV_per_atom": 29, "magnetic_order": "none"}, "notes_on_the_results": {"notes": ["Without the coupling, neither edge is a threefold level that lies clear of the other bands, so no split-off energy is given.", "Spins at the valence edge: the band's two branches lie 49 meV apart. The edge lies 0.066 Å⁻¹ from the zone-boundary point k = (0, 1, 0), where time reversal makes them meet, and 19 meV higher than the band there. Near that point they part by 2αk, with a linear coefficient α of 0.51 eV Å along [1 0 0], 0.06 along [0 1 0], and next to nothing at right angles to both. The spins turn the opposite way to k as k goes round the point, in Dresselhaus's pattern. Their component along any one axis makes up at most 58% of their squared length, with each direction of k weighted by its splitting squared. Rashba's pattern makes up 1% of the spins' squared length, with the same weights.", "Spins at the conduction edge: the band's two branches lie 7.6 meV apart. The edge is a valley away from the k-points at which time reversal makes them meet, so it has no linear coefficient.", "The remaining notes are on the crystal's structure and ground state.", "An estimate puts this formula's other structure higher. It rests on a stored DFT result in VASP's r²SCAN+rVV10, shifted by a fit to the scale of our DFT code's r²SCAN+rVV10. Only the shift depends on a structure that a learned potential relaxed."]}, "run_times": {"this_property": ["Our DFT code, r²SCAN single point, 2 runs (10 atoms): 11 s (40 k-points) and 20 s (180 k-points) on 4 vCPUs (Intel Xeon).", "Our DFT code, r²SCAN single point with band energies (10 atoms, 80 k-points, bands at 119 k-points): 17 s on 16 vCPUs (Intel Xeon).", "Our DFT code, r²SCAN single point with band energies, 2 runs (10 atoms, 80 k-points): 23 s (bands at 20 k-points) and 31 s (bands at 38 k-points) on 4 vCPUs (Intel Xeon).", "Our DFT code, r²SCAN+SOC single point with band energies (10 atoms, 80 k-points, with a search for the band edges over many further k-points): 73 s on 16 vCPUs (Intel Xeon).", "Together these used 30 vCPU-minutes."]}}